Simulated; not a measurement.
{"material": "amorphous SiO₂/largely crystalline HfO₂ with an oxide layer of 50% Po and 50% Th", "family": "dipole layers between amorphous silica and largely crystalline hafnia", "design": {"dopant": "Th", "codopant": "Po", "share": 50}, "added_cations_1e14_per_cm2": {"Po": 3.63, "Th": 3.63}, "method": "Learned potentials made this structure. NEP89 quenched the two films, and PET-MAD relaxed them, and then, with every mass set to 25 u, melted the middle of the stack at 5000 K, held it at 3200 K for 4.5 ps, cooled it to 1400 K in 9 ps and then to 100 K, and relaxed it. r²SCAN at 500 eV (PAW, Γ point, dipole correction) then relaxed it for up to 12 steps, towards 0.12 eV/Å. Atoms tagged 0 stayed where the potentials put them, and those tagged 2 moved as one body. The undoped stacks' and crystalline oxides' values were calculated beforehand in the DFT code, with the same PAW files. A threshold shift is the vacuum step of a blank, which is the same stack with a layer of HfO₂, less this stack's.", "check_against_measurements": "This method missed its check: for six elements, differences between mean shifts were 0.32 V off, where 0.25 was allowed and predicting no change gives 0.44. That supports a large change's direction, and not its size. The other quantities are unchecked. No measured shift was compared for Po. No measured shift was compared for Th.", "limits": "There is no silicon channel, gate metal or fixed charge, and the layer was put at the interface by hand. The potentials have no explicit long-range electrostatics. PET-MAD's energies favour large dipoles more than r²SCAN's do, so it probably exaggerates differences between layers. The slab's free faces can set its gap. The melt's height is fixed by an assumed volume for each oxide, which the added thickness mostly repeats.", "note": "This is one small glass. Its step scatters from glass to glass by 0.6 to 1.2 V, depending on the layer, so only the mean of many is a prediction. A state's shares are as the DFT code divides it among the atoms, and another division would give other shares.", "zero_of_the_shifts": "The blank only adds HfO₂ to HfO₂, which should shift nothing, yet its vacuum step lies 0.26 ± 0.05 V from that of the stack with no layer, for an unknown cause. So the zero of these shifts is unsure by about that much, and those from the blank were mostly more negative than the measured ones.", "threshold_shift_of_all_cells_V": {"mean": -0.834, "standard_error": 0.07, "cells": 127, "mean_from_the_stack_with_no_layer": -0.569}, "r2SCAN": {"vacuum_step_hafnia_less_silica_eV": -0.716, "slab_gap_eV": 3.236, "highest_filled_state_shares": {"O": 0.95, "Si": 0.0, "Hf": 0.05, "Th": 0.0, "Po": 0.0}, "lowest_empty_state_shares": {"O": 0.48, "Si": 0.01, "Hf": 0.07, "Th": 0.02, "Po": 0.42}, "threshold_shift_V": -0.979, "largest_force_left_eV_per_angstrom": 0.087, "dopants": {"Po": {"effective_coordination_number": 3.86, "oxygen_bond_angstrom": 2.119, "share_of_its_oxygens_on_Si": 0.38, "share_of_its_oxygens_on_Hf": 0.44}, "Th": {"effective_coordination_number": 5.57, "oxygen_bond_angstrom": 2.341, "share_of_its_oxygens_on_Si": 0.33, "share_of_its_oxygens_on_Hf": 0.52}}, "Si_O_Si_bridges": 42, "oxygens_on_one_Si": 12, "O_O_bonds": 0}, "structure_from_the_learned_potentials": {"cell_angstrom": [10.5, 10.5, 30.0], "elements": "O O O O O Si Si O O O O O O O Si O O Si O O O Si Si Si Si O O Si O O O Si O Si O O O O O O O Si O O O Si O Si O O Si Si O O Si O Si O O Si Si O O O Si O Si O O Si O Si O O O O Hf Hf O Hf Hf O O O O O O O O Hf O O Hf Hf O Hf O Hf Hf O O O Hf O Hf Hf O Hf O Hf O O O O Hf O Hf Hf O Hf O Hf O Hf O O O O O O O O O O O O O O O Hf Hf Hf O O O Th Po Po O O O Th Th O O O O O O O Th O O Po O Po O O", "tags": "000100001100000111100001011101001111100100100110101111101101001110011110211212212211111222212122211111211222112122121222111211122212112221212112111111111111111111111111", "positions_angstrom": [[8.595, 2.858, 5.307], [7.49, 2.323, 7.618], [4.572, 2.184, 7.902], [3.367, 9.775, 12.457], [8.938, 7.068, 8.559], [7.246, 3.088, 6.209], [4.482, 1.883, 6.313], [7.182, 4.684, 6.491], [7.463, 3.1, 11.893], [3.181, 1.441, 9.742], [0.291, 10.341, 7.972], [3.583, 8.041, 5.856], [9.866, 8.601, 6.266], [5.073, 6.066, 6.42], [10.054, 2.414, 5.91], [9.884, 4.377, 11.628], [1.786, 9.663, 16.573], [4.182, 2.708, 9.383], [5.626, 2.567, 10.188], [5.875, 2.416, 5.629], [7.478, 7.368, 6.457], [3.532, 6.531, 6.46], [8.811, 2.454, 8.54], [4.879, 9.998, 11.867], [6.568, 6.095, 6.994], [8.698, 3.687, 9.497], [10.028, 0.941, 12.214], [4.318, 3.343, 15.168], [2.935, 6.519, 7.98], [3.554, 4.239, 9.638], [10.207, 0.818, 5.572], [3.209, 9.513, 6.443], [1.639, 5.275, 12.485], [8.944, 10.376, 11.662], [6.058, 7.067, 15.262], [3.373, 3.817, 13.932], [9.08, 1.178, 9.427], [2.65, 5.409, 5.646], [6.499, 6.269, 8.615], [8.295, 0.812, 14.705], [4.184, 0.282, 6.068], [2.167, 3.931, 6.187], [1.189, 5.695, 9.957], [8.343, 9.506, 8.084], [10.048, 2.59, 7.52], [7.709, 6.678, 9.623], [3.695, 2.234, 16.167], [9.527, 10.202, 8.982], [7.682, 5.488, 10.751], [0.786, 3.398, 5.484], [1.789, 4.188, 13.723], [2.857, 9.379, 13.956], [9.623, 9.541, 10.431], [4.565, 9.797, 10.264], [0.459, 5.607, 11.451], [2.064, 4.099, 7.821], [3.128, 10.218, 9.524], [1.78, 9.995, 10.363], [1.741, 9.798, 5.848], [8.422, 4.094, 11.017], [8.673, 8.107, 7.29], [3.147, 9.31, 8.046], [10.064, 6.95, 11.708], [1.272, 4.97, 15.039], [8.601, 7.593, 12.095], [3.262, 2.797, 5.782], [2.335, 5.307, 8.892], [7.674, 7.847, 10.748], [5.265, 1.089, 12.217], [6.453, 1.856, 11.404], [8.73, 9.131, 12.727], [0.245, 10.005, 6.382], [4.0, 2.74, 24.626], [4.995, 6.281, 21.034], [5.15, 4.266, 18.889], [1.558, 2.739, 24.686], [9.235, 1.122, 20.586], [2.708, 4.489, 24.261], [9.208, 7.988, 22.672], [1.054, 9.863, 19.273], [0.119, 6.238, 23.162], [9.248, 9.744, 24.622], [7.915, 8.37, 19.512], [9.993, 9.547, 17.828], [4.67, 8.211, 19.06], [5.24, 9.855, 21.04], [1.634, 0.054, 13.981], [9.248, 2.743, 24.625], [6.806, 2.741, 24.679], [2.707, 0.988, 24.26], [6.488, 0.991, 22.861], [7.637, 2.839, 17.471], [7.954, 4.49, 24.253], [4.029, 4.479, 20.547], [1.558, 9.737, 24.685], [0.121, 2.74, 23.156], [9.21, 0.997, 22.668], [8.622, 4.755, 17.454], [3.804, 1.007, 20.479], [6.5, 8.93, 17.335], [0.33, 1.885, 16.509], [7.935, 4.415, 15.4], [2.707, 7.987, 24.262], [5.145, 0.985, 18.896], [0.983, 6.073, 19.183], [5.369, 6.241, 23.152], [6.483, 4.491, 22.862], [7.954, 7.99, 24.254], [10.35, 5.991, 20.885], [6.569, 2.693, 19.319], [3.96, 0.991, 22.674], [2.59, 5.955, 20.453], [6.807, 6.241, 24.678], [4.0, 9.743, 24.632], [8.502, 8.06, 17.626], [3.959, 7.995, 22.675], [3.517, 7.837, 20.617], [7.957, 0.991, 24.252], [1.236, 0.99, 22.87], [0.123, 9.738, 23.155], [2.539, 0.748, 18.627], [9.222, 4.323, 20.633], [2.3, 5.505, 17.754], [5.37, 2.74, 23.153], [10.021, 6.523, 17.608], [7.529, 0.609, 11.338], [10.406, 2.775, 21.101], [1.234, 4.491, 22.875], [1.56, 6.238, 24.693], [4.003, 6.241, 24.629], [10.389, 9.943, 20.898], [6.808, 9.741, 24.68], [7.619, 0.698, 19.448], [2.664, 9.782, 20.655], [9.205, 4.496, 22.67], [3.956, 4.494, 22.672], [9.248, 6.24, 24.634], [7.429, 6.305, 17.351], [1.236, 7.985, 22.873], [6.392, 9.549, 19.369], [5.369, 9.741, 23.156], [7.247, 2.181, 15.572], [5.172, 2.679, 21.001], [6.485, 7.992, 22.863], [6.064, 0.701, 16.063], [6.875, 9.312, 14.717], [10.474, 10.451, 15.894], [1.446, 2.624, 18.198], [0.124, 1.322, 19.074], [4.175, 9.707, 14.841], [3.633, 7.647, 16.597], [5.106, 6.416, 17.525], [4.065, 0.022, 16.889], [10.328, 4.197, 18.74], [2.74, 2.841, 20.137], [2.174, 7.961, 14.154], [7.91, 6.809, 13.327], [5.891, 9.074, 12.671], [4.869, 4.755, 15.851], [1.068, 2.8, 13.32], [1.664, 6.917, 16.053], [1.654, 7.951, 19.134], [7.877, 2.73, 20.838], [6.534, 5.432, 14.225], [7.784, 4.631, 19.257], [1.563, 1.084, 12.135], [5.742, 2.894, 14.461], [8.762, 8.614, 15.681]]}, "structure_after_r2SCAN": {"cell_angstrom": [10.5, 10.5, 30.0], "elements": "O O O O O Si Si O O O O O O O Si O O Si O O O Si Si Si Si O O Si O O O Si O Si O O O O O O O Si O O O Si O Si O O Si Si O O Si O Si O O Si Si O O O Si O Si O O Si O Si O O O O Hf Hf O Hf Hf O O O O O O O O Hf O O Hf Hf O Hf O Hf Hf O O O Hf O Hf Hf O Hf O Hf O O O O Hf O Hf Hf O Hf O Hf O Hf O O O O O O O O O O O O O O O Hf Hf Hf O O O Th Po Po O O O Th Th O O O O O O O Th O O Po O Po O O", "tags": "000100001100000111100001011101001111100100100110101111101101001110011110211212212211111222212122211111211222112122121222111211122212112221212112111111111111111111111111", "positions_angstrom": [[8.595, 2.858, 5.307], [7.49, 2.323, 7.618], [4.572, 2.184, 7.902], [3.367, 9.798, 12.469], [8.938, 7.068, 8.559], [7.246, 3.088, 6.209], [4.482, 1.883, 6.313], [7.182, 4.684, 6.491], [7.456, 3.111, 11.885], [3.178, 1.445, 9.746], [0.291, 10.341, 7.972], [3.583, 8.041, 5.856], [9.866, 8.601, 6.266], [5.073, 6.066, 6.42], [10.054, 2.414, 5.91], [9.891, 4.384, 11.622], [1.734, 9.703, 16.456], [4.178, 2.708, 9.381], [5.624, 2.575, 10.183], [5.875, 2.416, 5.629], [7.478, 7.368, 6.457], [3.532, 6.531, 6.46], [8.811, 2.454, 8.54], [4.877, 10.01, 11.88], [6.568, 6.095, 6.994], [8.707, 3.688, 9.496], [10.016, 0.954, 12.194], [4.277, 3.463, 15.241], [2.935, 6.519, 7.98], [3.548, 4.239, 9.637], [10.207, 0.818, 5.572], [3.209, 9.513, 6.443], [1.643, 5.311, 12.454], [8.933, 10.378, 11.66], [6.028, 7.166, 15.277], [3.355, 4.019, 14.024], [9.078, 1.177, 9.422], [2.65, 5.409, 5.646], [6.499, 6.269, 8.615], [8.212, 0.888, 14.771], [4.184, 0.282, 6.068], [2.167, 3.931, 6.187], [1.174, 5.697, 9.937], [8.343, 9.506, 8.084], [10.048, 2.59, 7.52], [7.709, 6.683, 9.626], [3.604, 2.35, 16.21], [9.527, 10.202, 8.982], [7.691, 5.491, 10.742], [0.786, 3.398, 5.484], [1.761, 4.264, 13.728], [2.814, 9.404, 13.957], [9.617, 9.544, 10.431], [4.564, 9.808, 10.276], [0.45, 5.63, 11.436], [2.064, 4.099, 7.821], [3.127, 10.218, 9.533], [1.78, 10.004, 10.371], [1.741, 9.798, 5.848], [8.427, 4.098, 11.014], [8.673, 8.107, 7.29], [3.147, 9.31, 8.046], [10.046, 6.964, 11.7], [1.127, 5.043, 14.993], [8.58, 7.604, 12.11], [3.262, 2.797, 5.782], [2.335, 5.307, 8.892], [7.657, 7.851, 10.754], [5.254, 1.112, 12.214], [6.45, 1.868, 11.399], [8.724, 9.145, 12.732], [0.245, 10.005, 6.382], [3.87, 2.844, 24.708], [4.89, 6.389, 21.095], [5.03, 4.376, 18.967], [1.428, 2.844, 24.769], [9.102, 1.237, 20.682], [2.578, 4.593, 24.343], [9.078, 8.093, 22.755], [0.934, 9.959, 19.425], [-0.011, 6.342, 23.245], [9.119, 9.848, 24.705], [7.835, 8.498, 19.56], [9.968, 9.64, 17.861], [4.563, 8.342, 19.102], [5.13, 9.945, 21.097], [1.57, 0.052, 13.918], [9.118, 2.847, 24.707], [6.677, 2.845, 24.762], [2.577, 1.093, 24.342], [6.358, 1.096, 22.944], [7.523, 2.931, 17.539], [7.824, 4.595, 24.336], [3.924, 4.58, 20.632], [1.428, 9.841, 24.768], [-0.009, 2.845, 23.239], [9.08, 1.101, 22.751], [8.533, 4.84, 17.53], [3.702, 1.099, 20.551], [6.445, 9.029, 17.381], [0.308, 1.902, 16.588], [7.886, 4.489, 15.458], [2.577, 8.092, 24.345], [5.023, 1.08, 18.949], [0.879, 6.185, 19.251], [5.239, 6.345, 23.235], [6.354, 4.596, 22.945], [7.824, 8.094, 24.337], [10.255, 6.083, 20.953], [6.453, 2.796, 19.384], [3.83, 1.096, 22.757], [2.509, 6.063, 20.479], [6.678, 6.346, 24.76], [3.871, 9.848, 24.714], [8.435, 8.164, 17.678], [3.829, 8.099, 22.758], [3.432, 7.952, 20.686], [7.827, 1.096, 24.334], [1.106, 1.094, 22.953], [-0.007, 9.843, 23.238], [2.411, 0.807, 18.681], [9.099, 4.438, 20.716], [2.113, 5.548, 17.79], [5.24, 2.845, 23.236], [9.932, 6.637, 17.676], [7.519, 0.617, 11.329], [10.277, 2.887, 21.175], [1.104, 4.596, 22.957], [1.43, 6.342, 24.775], [3.873, 6.345, 24.711], [10.24, 10.04, 20.996], [6.678, 9.846, 24.763], [7.498, 0.81, 19.524], [2.542, 9.886, 20.772], [9.075, 4.601, 22.752], [3.826, 4.599, 22.755], [9.119, 6.344, 24.716], [7.369, 6.41, 17.374], [1.106, 8.089, 22.956], [6.295, 9.651, 19.416], [5.239, 9.846, 23.239], [7.168, 2.26, 15.638], [5.053, 2.773, 21.07], [6.355, 8.096, 22.946], [5.973, 0.779, 16.108], [6.8, 9.412, 14.793], [10.42, 10.514, 15.944], [1.322, 2.707, 18.307], [-0.006, 1.408, 19.172], [4.101, 9.778, 14.875], [3.56, 7.66, 16.631], [5.067, 6.52, 17.598], [3.934, 0.133, 16.921], [10.215, 4.281, 18.808], [2.622, 2.939, 20.185], [2.162, 7.968, 14.14], [7.926, 6.782, 13.335], [5.895, 9.102, 12.696], [4.875, 4.828, 15.966], [1.171, 2.822, 13.295], [1.58, 6.971, 16.071], [1.561, 8.066, 19.189], [7.753, 2.847, 20.9], [6.516, 5.526, 14.291], [7.673, 4.747, 19.312], [1.531, 1.087, 12.119], [5.675, 2.973, 14.51], [8.709, 8.715, 15.734]]}, "run_times": ["melt and quench of 2 cells with the learned potential PET-MAD, 64 runs (168 atoms): 4,283 to 6,099 s each on 4 vCPUs (AMD EPYC).", "r²SCAN relaxation, 128 runs (168 atoms): 510 to 3,477 s each on 16 vCPUs (AMD EPYC, Intel Xeon).", "HSE06 single point, 4 runs (168 atoms): 760 to 1,526 s each on 16 vCPUs (AMD EPYC, Intel Xeon)."]}